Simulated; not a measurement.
{"formula": "La2Co2O3Se2", "space_group": "I4/mmm", "property": "relaxed structure and formation energy", "method": {"name": "r²SCAN", "program": "dft", "known_error": "On oxides and halides in our tests, it missed measured formation enthalpies by 0.07 eV per atom and volumes by 1% on average. Its competing phases and elements may have used any of our builds. Put on one zero, their energies agreed within 0.13 meV per atom in nine of ten, but about one magnetic run in fifty ended in another state."}, "notes": ["A learned potential took the relaxation's first steps, and DFT finished it. No distortion of lower symmetry was looked for, except any that an order of spins or orbitals brings, so the crystal may be unstable against one.", "The hull is built from a list of measured and predicted phases of these elements, in the same method. Most of those were relaxed by a learned potential and then loosely by DFT, which in a few left the potential's cell as it was.", "In our tests the cohesive energies of 22 transition metals missed by 0.4 eV per atom on average, and a compound carries its elements' errors in proportion.", "A label such as O1 counts that element's sites, in the structure's order.", "Our list of phases has no other structure of this formula, so none was compared.", "Its gap is called direct or indirect in the zone of the magnetic cell, which is 4 times as large as the crystal's primitive cell and folds its bands.", "r²SCAN can choose the wrong magnetic order, or give one to a crystal that really has none.", "r²SCAN puts the magnetic metals Cr, Fe and Co too low in energy beside many of their compounds, so this crystal's energy above the hull may be too high."], "caution": "Some of these results are doubtful; see the notes after them.", "structure": {"cell": {"a": 4.062, "c": 18.537}, "sites": [["La", "4e", 0, 0, 0.1834], ["Co", "4c", 0, 0.5, 0], ["O", "2a", 0, 0, 0], ["O", "4d", 0, 0.5, 0.25], ["Se", "4e", 0, 0, 0.4063]], "relaxed_in": "r²SCAN", "before_relaxation": {"source": "a measured one from the Crystallography Open Database", "space_group": "I4/mmm", "cell": {"a": 4.061, "c": 18.384}, "sites": [["La", "4e", 0, 0, 0.1834], ["Co", "4c", 0, 0.5, 0], ["O", "2a", 0, 0, 0], ["O", "4d", 0, 0.5, 0.25], ["Se", "4e", 0, 0, 0.4048]]}}, "values": {"formation_energy_eV_per_atom": -2.186, "energy_above_hull_meV_per_atom": 33, "cohesive_energy_eV_per_atom": 5.62, "band_gap_eV": 0.93, "gap_is_direct": false, "least_direct_gap_eV": 1.01, "density_g_per_cm3": 6.53, "volume_Å3_per_atom": 17.0, "magnetic_order": "antiferromagnetic", "kind_of_order_is_decided_in_this_method": true, "net_moment_μB_per_formula_unit": 0.0, "dimensions_of_bonding": 3, "is_polar": false, "nearest_neighbours_Å": {"Co–O": 2.03, "La–O": 2.38, "Co–Se": 2.67}, "neighbours": {"La": "5 O (4 at 2.38 and 1 at 3.40 Å) and 4 Se at 3.32 Å [1 more Se at 4.13 Å]", "Co": "2 O at 2.03 Å (180° apart) and 4 Se at 2.67 Å [CoO₂Se₄ octahedron, angles 81 to 99°]", "O1": "4 Co at 2.03 Å and 2 La at 3.40 Å", "O2": "4 La at 2.38 Å", "Se": "4 Co at 2.67 Å and 4 La at 3.32 Å"}, "shortest_distances_of_other_pairs_Å": {"Co–Co": 2.87, "La–La": 3.79, "La–Co": 3.96}, "lowest_mixture_of_other_formulas": [{"formula": "La2O2Se", "space_group": "P-3m1", "share_of_atoms": 0.556, "formation_energy_eV_per_atom": -3.395, "structure_is_from": "the Materials Project"}, {"formula": "CoSe", "space_group": "F-43m", "share_of_atoms": 0.222, "formation_energy_eV_per_atom": -0.304, "structure_is_by_analogy": true}, {"formula": "Co3O4", "space_group": "Fd-3m", "share_of_atoms": 0.194, "formation_energy_eV_per_atom": -1.364, "structure_is_from": "the Materials Project"}, {"formula": "Co", "share_of_atoms": 0.028}], "energy_above_that_mixture_meV_per_atom": 33}, "measured": ["Measured at 300 K: a = 4.061 Å and c = 18.384 Å (Fuwa et al., Journal of the American Chemical Society, 2010; COD 4103720). The relaxed volume is 0.9% larger. In the measured cell, the relaxed fractional coordinates put every atom within 0.03 Å of its measured place.", "The measured optical gap is 1.4 eV, at an unstated temperature, from a direct-gap Tauc plot, on a polycrystal, taken here to be of the form with space group I4/mmm (Gao et al., RSC Advances, 2020).", "The measured magnetic order is antiferromagnetic, noncollinear, with k = (1/2, 1/2, 0), at 10 K, by neutron diffraction, on a powder (Fuwa et al., Journal of the American Chemical Society, 2010).", "The measured ordered moment of its Co atoms is 3.5 μB, at 10 K, by neutron diffraction, on a powder (Fuwa et al., Journal of the American Chemical Society, 2010).", "The measured Néel temperature is 220 K, by magnetic susceptibility, on a polycrystal (Wang et al., Journal of the American Chemical Society, 2010).", "The measured direction of the moments is in the basal plane, with nearest neighbours' moments at right angles, at 10 K, by neutron diffraction, on a powder (Fuwa et al., Journal of the American Chemical Society, 2010).", "A real order can be non-collinear, or repeat over a longer distance than any of the few arrangements that are calculated.", "An ordered moment that is measured by neutrons includes the orbital part, and in an antiferromagnet is lowered by zero-point fluctuations of the spins, while a calculated one is the spin within a sphere.", "Measured: optical gap 1.4 eV (powder, absorption onset).", "Measured: volume 16.95 Å³/atom (diffraction).", "Measured: volume 16.84 Å³/atom (300 K, diffraction)."], "notes_on_the_results": {"notes": ["Through its 5 O and 4 Se, La shares faces with 4 La and 4 Co, edges with 4 La, and corners with 5 La and 8 Co. Through its 2 O and 4 Se, Co shares faces with 4 La and 4 Co, edges with 2 Co, and corners with 8 La and 2 Co (Co–O–Co 180°).", "The formation energy is relative to double hcp La, ferromagnetic fcc Co (lower in r²SCAN than its usual form), O₂ molecules and trigonal Se.", "The relaxed crystal is itself among the listed phases, one from the Materials Project, and the Materials Project or the COD lists a sample in its space group.", "In its magnetic order, a distortion shifts atoms by up to 0.02 Å, which is averaged out in the structure that is given.", "Without a U, the gap in r²SCAN of a compound with moments on an open d shell can be several times too narrow."]}, "run_times": {"relaxation_and_ground_state": ["r²SCAN single point, 7 runs (9 atoms): from 7 s (64 k-points, spin-polarised) to 23 s (243 k-points, spin-polarised) on 4 vCPUs, summing to 94 s.", "r²SCAN single point, 9 runs (spin-polarised): from 9 s (18 atoms, 196 k-points, light settings) to 1.8 min (36 atoms, 144 k-points, light settings) on 16 vCPUs (AMD EPYC), summing to 5.2 min.", "r²SCAN relaxation (9 atoms, 243 k-points, spin-polarised, 7 steps): 34 s on 4 vCPUs (Intel Xeon Platinum 8259CL).", "r²SCAN relaxation, 2 runs (spin-polarised): 12 s (9 atoms, 147 k-points, 7 steps) and 64 s (36 atoms, 32 k-points, 8 steps) on 16 vCPUs (AMD EPYC).", "r²SCAN single point with band energies, 2 runs (36 atoms, 75 k-points, spin-polarised): 2.4 min (bands at 57 k-points) and 2.4 min (bands at 108 k-points) on 16 vCPUs (AMD EPYC).", "Together these used 3.2 vCPU-hours."]}}